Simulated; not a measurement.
{"material": "Si₀.₆₂₅Ge₀.₃₁₂₅Sn₀.₀₆₂₅/Si₀.₈₇₅Ge₀.₁₂₅ on Si(110)", "family": "junctions of silicon, germanium and tin", "design": {"substrate": "Si", "face": "110", "first": "Si0.625Ge0.3125Sn0.0625", "second": "Si0.875Ge0.125"}, "junction": "Si₀.₆₂₅Ge₀.₃₁₂₅Sn₀.₀₆₂₅/Si₀.₈₇₅Ge₀.₁₂₅ on Si(110)", "substrate": "Si", "face": "110", "method": "VASP. Each layer is strained to the substrate's lattice and relaxed in r²SCAN+rVV10. Its band edges are HSE06's, plus the shift that spin–orbit coupling gives the valence edge in r²SCAN. A superlattice of the two, relaxed in r²SCAN, lines them up. An alloy's conduction edge is the centre of its lowest unfolded valley. Its valence edge comes from the centre of its cell's three top levels, split again by the standard three-band formula, with its parents' calculated splitting under this strain and the cell's own strength of spin–orbit coupling.", "check_against_measurements": {"summary": "Against 19 measured junctions on (001), the barrier for holes missed by 0.10 eV on average, which passed narrowly. Most were measured by only one laboratory each, 17 have pure silicon as one side, and only three differ in tin, by up to 10%. The four barriers for electrons all join silicon to alloys with at most 35% germanium, so those in germanium-rich or tin alloys are unchecked, as are junctions of germanium with its tin alloys, the (110) face and the gaps.", "properties": {"barrier for holes": {"bar": "met", "least_change_taken_as_resolved": "0.2 eV"}, "barrier for electrons": {"bar": "missed, with only four measured junctions against the six needed, though those were 0.05 eV off on average", "least_change_taken_as_resolved": "0.2 eV"}}}, "limits": "The atoms are at rest and the interfaces abrupt. Each layer is taken as coherent and uniform, whether or not it could be grown so. This method's gaps are mostly too small, by up to about 0.3 eV in cubic III–V compounds, 0.5 in cubic II–VI ones and 0.9 in ZnO, so it can close a narrow gap that is really open. Against the centre of the top levels in cells of 256 atoms, in r²SCAN without spin–orbit coupling, an alloy's valence edge was mostly within 0.04 eV, but up to 0.12 too low in alloys of very unlike anions, whose highest, partly localised level lay up to 0.18 above it. The small cell also mixes the valleys, so the conduction edge can lie 0.3 eV above the cell's lowest level, and is then uncertain by about 0.1.", "definition": "A barrier is the step in energy that a carrier meets in passing from the first layer into the second, as the mean of the superlattice's two interfaces. For electrons it is the second layer's conduction edge less the first's, and for holes the first layer's valence edge less the second's.", "barriers_eV": {"HSE06": {"electrons": 0.095, "holes": 0.416}, "HSE06 with spin–orbit coupling": {"electrons": 0.095, "holes": 0.434}}, "alignment_as_calculated": "of type I, with both carriers in the first layer, though its smaller barrier is near enough to zero for the method's error to change the type", "first_layer": {"material": "Si0.625Ge0.3125Sn0.0625", "cell": "one special quasirandom structure of 32 atoms", "unstrained_a_by_Vegards_law_A": 5.569, "mean_strain_in_plane_percent": -2.46, "strain_along_growth_axis_percent": 1.12, "mean_tensile_stress_in_plane_GPa": -4.8, "mean_bond_lengths_A": {"Ge–Ge": 2.423, "Ge–Sn": 2.543, "Si–Ge": 2.371, "Si–Si": 2.34, "Si–Sn": 2.512}, "band_gap_eV": {"HSE06": 0.527, "HSE06 with spin–orbit coupling": 0.487}, "HSE06_valleys_above_conduction_edge_eV": {"X": [0.43, 0.42, 0.0], "Δ": [0.35, 0.35, 0.02], "L": [1.19, 1.18, 0.74, 0.73], "Γ": [1.94]}, "splitting_of_top_two_valence_bands_from_its_parents_under_this_strain_eV": 0.113, "small_cells_own_highest_level_above_the_valence_edge_eV": 0.045, "structure_before_relaxing": {"cell_A": [[7.682, 0.0, 0.0], [0.0, 10.864, 0.0], [0.0, 0.0, 7.994]], "symbols": ["Ge", "Ge", "Si", "Si", "Si", "Si", "Sn", "Si", "Si", "Si", "Ge", "Sn", "Si", "Si", "Si", "Si", "Si", "Ge", "Si", "Si", "Si", "Ge", "Si", "Si", "Ge", "Ge", "Si", "Ge", "Si", "Si", "Ge", "Ge"], "positions_A": [[0.0, 0.0, 0.999], [0.0, 1.358, 2.998], [1.92, 2.716, 2.998], [1.92, 4.074, 0.999], [0.0, 0.0, 4.996], [0.0, 1.358, 6.995], [1.92, 2.716, 6.995], [1.92, 4.074, 4.996], [0.0, 5.432, 0.999], [0.0, 6.79, 2.998], [1.92, 8.148, 2.998], [1.92, 9.506, 0.999], [0.0, 5.432, 4.996], [0.0, 6.79, 6.995], [1.92, 8.148, 6.995], [1.92, 9.506, 4.996], [3.841, 0.0, 0.999], [3.841, 1.358, 2.998], [5.762, 2.716, 2.998], [5.762, 4.074, 0.999], [3.841, 0.0, 4.996], [3.841, 1.358, 6.995], [5.762, 2.716, 6.995], [5.762, 4.074, 4.996], [3.841, 5.432, 0.999], [3.841, 6.79, 2.998], [5.762, 8.148, 2.998], [5.762, 9.506, 0.999], [3.841, 5.432, 4.996], [3.841, 6.79, 6.995], [5.762, 8.148, 6.995], [5.762, 9.506, 4.996]]}, "structure_after_relaxing": {"cell_A": [[7.682, 0.0, 0.0], [0.0, 10.864, 0.0], [0.0, 0.0, 7.964]], "symbols": ["Ge", "Ge", "Si", "Si", "Si", "Si", "Sn", "Si", "Si", "Si", "Ge", "Sn", "Si", "Si", "Si", "Si", "Si", "Ge", "Si", "Si", "Si", "Ge", "Si", "Si", "Ge", "Ge", "Si", "Ge", "Si", "Si", "Ge", "Ge"], "positions_A": [[-0.102, 0.105, 0.99], [-0.006, 1.409, 3.041], [1.924, 2.783, 2.996], [1.89, 4.143, 1.111], [0.001, 0.0, 4.991], [-0.126, 1.307, 6.923], [1.901, 2.762, 6.962], [1.918, 4.171, 4.864], [-0.016, 5.466, 1.013], [-0.055, 6.744, 3.005], [1.887, 8.086, 3.108], [1.933, 9.466, 0.957], [-0.039, 5.438, 4.957], [0.008, 6.716, 6.945], [1.916, 8.048, 6.836], [1.909, 9.506, 5.007], [3.942, 0.073, 1.018], [3.853, 1.389, 3.009], [5.762, 2.795, 3.007], [5.792, 4.049, 0.986], [3.837, -0.025, 4.963], [3.972, 1.286, 6.951], [5.788, 2.767, 6.942], [5.764, 4.063, 4.982], [3.856, 5.445, 0.986], [3.898, 6.765, 3.034], [5.793, 8.141, 2.995], [5.744, 9.458, 1.036], [3.877, 5.415, 4.984], [3.83, 6.733, 6.919], [5.762, 8.112, 6.96], [5.771, 9.48, 4.939]]}}, "second_layer": {"material": "Si0.875Ge0.125", "cell": "one special quasirandom structure of 32 atoms", "unstrained_a_by_Vegards_law_A": 5.459, "mean_strain_in_plane_percent": -0.49, "strain_along_growth_axis_percent": 0.13, "mean_tensile_stress_in_plane_GPa": -0.9, "mean_bond_lengths_A": {"Ge–Ge": 2.418, "Si–Ge": 2.382, "Si–Si": 2.349}, "band_gap_eV": {"HSE06": 1.039, "HSE06 with spin–orbit coupling": 1.016}, "HSE06_valleys_above_conduction_edge_eV": {"Δ": [0.03, 0.04, 0.0], "X": [0.12, 0.16, 0.07], "L": [1.03, 1.03, 0.96, 0.95], "Γ": [2.12]}, "splitting_of_top_two_valence_bands_from_its_parents_under_this_strain_eV": 0.034, "small_cells_own_highest_level_above_the_valence_edge_eV": -0.003, "structure_before_relaxing": {"cell_A": [[7.682, 0.0, 0.0], [0.0, 10.864, 0.0], [0.0, 0.0, 7.743]], "symbols": ["Si", "Si", "Si", "Si", "Si", "Si", "Si", "Ge", "Si", "Si", "Si", "Si", "Si", "Ge", "Si", "Ge", "Si", "Si", "Si", "Si", "Si", "Si", "Si", "Si", "Si", "Si", "Si", "Si", "Si", "Si", "Ge", "Si"], "positions_A": [[0.0, 0.0, 0.968], [0.0, 1.358, 2.904], [1.92, 2.716, 2.904], [1.92, 4.074, 0.968], [0.0, 0.0, 4.84], [0.0, 1.358, 6.775], [1.92, 2.716, 6.775], [1.92, 4.074, 4.84], [0.0, 5.432, 0.968], [0.0, 6.79, 2.904], [1.92, 8.148, 2.904], [1.92, 9.506, 0.968], [0.0, 5.432, 4.84], [0.0, 6.79, 6.775], [1.92, 8.148, 6.775], [1.92, 9.506, 4.84], [3.841, 0.0, 0.968], [3.841, 1.358, 2.904], [5.762, 2.716, 2.904], [5.762, 4.074, 0.968], [3.841, 0.0, 4.84], [3.841, 1.358, 6.775], [5.762, 2.716, 6.775], [5.762, 4.074, 4.84], [3.841, 5.432, 0.968], [3.841, 6.79, 2.904], [5.762, 8.148, 2.904], [5.762, 9.506, 0.968], [3.841, 5.432, 4.84], [3.841, 6.79, 6.775], [5.762, 8.148, 6.775], [5.762, 9.506, 4.84]]}, "structure_after_relaxing": {"cell_A": [[7.682, 0.0, 0.0], [0.0, 10.864, 0.0], [0.0, 0.0, 7.73]], "symbols": ["Si", "Si", "Si", "Si", "Si", "Si", "Si", "Ge", "Si", "Si", "Si", "Si", "Si", "Ge", "Si", "Ge", "Si", "Si", "Si", "Si", "Si", "Si", "Si", "Si", "Si", "Si", "Si", "Si", "Si", "Si", "Ge", "Si"], "positions_A": [[0.0, 0.001, 0.97], [-0.003, 1.361, 2.892], [1.924, 2.693, 2.875], [1.924, 4.06, 0.973], [-0.019, 0.027, 4.828], [-0.007, 1.356, 6.771], [1.92, 2.698, 6.787], [1.923, 4.06, 4.824], [-0.001, 5.403, 0.994], [-0.006, 6.788, 2.892], [1.921, 8.13, 2.875], [1.925, 9.507, 0.97], [-0.02, 5.429, 4.804], [0.017, 6.766, 6.771], [1.944, 8.149, 6.787], [1.924, 9.507, 4.828], [3.842, 0.007, 0.973], [3.845, 1.361, 2.892], [5.758, 2.719, 2.895], [5.757, 4.066, 0.97], [3.861, 0.032, 4.824], [3.848, 1.357, 6.771], [5.762, 2.724, 6.768], [5.757, 4.069, 4.828], [3.841, 5.424, 0.97], [3.847, 6.788, 2.892], [5.761, 8.156, 2.895], [5.759, 9.528, 0.994], [3.86, 5.449, 4.828], [3.825, 6.769, 6.771], [5.736, 8.178, 6.767], [5.759, 9.531, 4.804]]}}, "superlattice_before_relaxing": {"cell_A": [[7.682, 0.0, 0.0], [0.0, 10.864, 0.0], [0.0, 0.0, 31.388]], "symbols": ["Ge", "Ge", "Si", "Si", "Si", "Si", "Sn", "Si", "Si", "Si", "Ge", "Sn", "Si", "Si", "Si", "Si", "Si", "Ge", "Si", "Si", "Si", "Ge", "Si", "Si", "Ge", "Ge", "Si", "Ge", "Si", "Si", "Ge", "Ge", "Ge", "Ge", "Si", "Si", "Si", "Si", "Sn", "Si", "Si", "Si", "Ge", "Sn", "Si", "Si", "Si", "Si", "Si", "Ge", "Si", "Si", "Si", "Ge", "Si", "Si", "Ge", "Ge", "Si", "Ge", "Si", "Si", "Ge", "Ge", "Si", "Si", "Si", "Si", "Si", "Si", "Si", "Ge", "Si", "Si", "Si", "Si", "Si", "Ge", "Si", "Ge", "Si", "Si", "Si", "Si", "Si", "Si", "Si", "Si", "Si", "Si", "Si", "Si", "Si", "Si", "Ge", "Si", "Si", "Si", "Si", "Si", "Si", "Si", "Si", "Ge", "Si", "Si", "Si", "Si", "Si", "Ge", "Si", "Ge", "Si", "Si", "Si", "Si", "Si", "Si", "Si", "Si", "Si", "Si", "Si", "Si", "Si", "Si", "Ge", "Si"], "positions_A": [[7.58, 0.105, 0.99], [7.676, 1.409, 3.041], [1.924, 2.783, 2.996], [1.89, 4.143, 1.111], [0.001, 0.0, 4.991], [7.556, 1.307, 6.923], [1.901, 2.762, 6.962], [1.918, 4.171, 4.864], [7.666, 5.466, 1.013], [7.627, 6.744, 3.005], [1.887, 8.086, 3.108], [1.933, 9.466, 0.957], [7.643, 5.438, 4.957], [0.008, 6.716, 6.945], [1.916, 8.048, 6.836], [1.909, 9.506, 5.007], [3.942, 0.073, 1.018], [3.853, 1.389, 3.009], [5.762, 2.795, 3.007], [5.792, 4.049, 0.986], [3.837, 10.839, 4.963], [3.972, 1.286, 6.951], [5.788, 2.767, 6.942], [5.764, 4.063, 4.982], [3.856, 5.445, 0.986], [3.898, 6.765, 3.034], [5.793, 8.141, 2.995], [5.744, 9.458, 1.036], [3.877, 5.415, 4.984], [3.83, 6.733, 6.919], [5.762, 8.112, 6.96], [5.771, 9.48, 4.939], [7.58, 0.105, 8.954], [7.676, 1.409, 11.004], [1.924, 2.783, 10.96], [1.89, 4.143, 9.075], [0.001, 0.0, 12.954], [7.556, 1.307, 14.886], [1.901, 2.762, 14.926], [1.918, 4.171, 12.827], [7.666, 5.466, 8.976], [7.627, 6.744, 10.968], [1.887, 8.086, 11.072], [1.933, 9.466, 8.921], [7.643, 5.438, 12.921], [0.008, 6.716, 14.909], [1.916, 8.048, 14.799], [1.909, 9.506, 12.971], [3.942, 0.073, 8.982], [3.853, 1.389, 10.973], [5.762, 2.795, 10.971], [5.792, 4.049, 8.95], [3.837, 10.839, 12.927], [3.972, 1.286, 14.915], [5.788, 2.767, 14.905], [5.764, 4.063, 12.946], [3.856, 5.445, 8.949], [3.898, 6.765, 10.998], [5.793, 8.141, 10.959], [5.744, 9.458, 8.999], [3.877, 5.415, 12.948], [3.83, 6.733, 14.883], [5.762, 8.112, 14.924], [5.771, 9.48, 12.903], [0.0, 0.001, 16.897], [7.679, 1.361, 18.819], [1.924, 2.693, 18.802], [1.924, 4.06, 16.9], [7.663, 0.027, 20.755], [7.675, 1.356, 22.698], [1.92, 2.698, 22.714], [1.923, 4.06, 20.751], [7.681, 5.403, 16.922], [7.676, 6.788, 18.819], [1.921, 8.13, 18.803], [1.925, 9.507, 16.898], [7.662, 5.429, 20.731], [0.017, 6.766, 22.698], [1.944, 8.149, 22.715], [1.924, 9.507, 20.755], [3.842, 0.007, 16.9], [3.845, 1.361, 18.819], [5.758, 2.719, 18.822], [5.757, 4.066, 16.897], [3.861, 0.032, 20.752], [3.848, 1.357, 22.698], [5.762, 2.724, 22.695], [5.757, 4.069, 20.755], [3.841, 5.424, 16.898], [3.847, 6.788, 18.819], [5.761, 8.156, 18.822], [5.759, 9.528, 16.921], [3.86, 5.449, 20.755], [3.825, 6.769, 22.698], [5.736, 8.178, 22.694], [5.759, 9.531, 20.731], [0.0, 0.001, 24.627], [7.679, 1.361, 26.549], [1.924, 2.693, 26.532], [1.924, 4.06, 24.63], [7.663, 0.027, 28.485], [7.675, 1.356, 30.428], [1.92, 2.698, 30.444], [1.923, 4.06, 28.481], [7.681, 5.403, 24.652], [7.676, 6.788, 26.549], [1.921, 8.13, 26.533], [1.925, 9.507, 24.628], [7.662, 5.429, 28.462], [0.017, 6.766, 30.428], [1.944, 8.149, 30.445], [1.924, 9.507, 28.485], [3.842, 0.007, 24.631], [3.845, 1.361, 26.549], [5.758, 2.719, 26.552], [5.757, 4.066, 24.627], [3.861, 0.032, 28.482], [3.848, 1.357, 30.428], [5.762, 2.724, 30.425], [5.757, 4.069, 28.485], [3.841, 5.424, 24.628], [3.847, 6.788, 26.55], [5.761, 8.156, 26.552], [5.759, 9.528, 24.651], [3.86, 5.449, 28.485], [3.825, 6.769, 30.428], [5.736, 8.178, 30.425], [5.759, 9.531, 28.461]]}, "superlattice_after_relaxing": {"cell_A": [[7.682, 0.0, 0.0], [0.0, 10.864, 0.0], [0.0, 0.0, 31.388]], "symbols": ["Ge", "Ge", "Si", "Si", "Si", "Si", "Sn", "Si", "Si", "Si", "Ge", "Sn", "Si", "Si", "Si", "Si", "Si", "Ge", "Si", "Si", "Si", "Ge", "Si", "Si", "Ge", "Ge", "Si", "Ge", "Si", "Si", "Ge", "Ge", "Ge", "Ge", "Si", "Si", "Si", "Si", "Sn", "Si", "Si", "Si", "Ge", "Sn", "Si", "Si", "Si", "Si", "Si", "Ge", "Si", "Si", "Si", "Ge", "Si", "Si", "Ge", "Ge", "Si", "Ge", "Si", "Si", "Ge", "Ge", "Si", "Si", "Si", "Si", "Si", "Si", "Si", "Ge", "Si", "Si", "Si", "Si", "Si", "Ge", "Si", "Ge", "Si", "Si", "Si", "Si", "Si", "Si", "Si", "Si", "Si", "Si", "Si", "Si", "Si", "Si", "Ge", "Si", "Si", "Si", "Si", "Si", "Si", "Si", "Si", "Ge", "Si", "Si", "Si", "Si", "Si", "Ge", "Si", "Ge", "Si", "Si", "Si", "Si", "Si", "Si", "Si", "Si", "Si", "Si", "Si", "Si", "Si", "Si", "Ge", "Si"], "positions_A": [[7.603, 0.146, 0.996], [7.679, 1.41, 3.069], [1.924, 2.785, 2.981], [1.894, 4.034, 1.005], [-0.003, -0.011, 5.007], [7.553, 1.301, 6.935], [1.898, 2.761, 6.938], [1.916, 4.188, 4.842], [7.683, 5.404, 1.061], [7.637, 6.739, 3.013], [1.888, 8.094, 3.127], [1.947, 9.492, 0.983], [7.641, 5.452, 4.976], [0.01, 6.72, 6.965], [1.916, 8.053, 6.873], [1.907, 9.501, 5.038], [3.926, 0.147, 1.015], [3.846, 1.393, 3.045], [5.759, 2.788, 3.049], [5.784, 4.041, 1.038], [3.839, 10.824, 4.978], [3.971, 1.283, 6.957], [5.788, 2.766, 6.96], [5.765, 4.071, 5.008], [3.836, 5.408, 0.99], [3.887, 6.757, 3.028], [5.79, 8.141, 2.963], [5.736, 9.529, 1.035], [3.878, 5.426, 4.995], [3.827, 6.736, 6.936], [5.761, 8.11, 6.969], [5.771, 9.459, 4.934], [7.582, 0.107, 8.973], [7.671, 1.419, 11.021], [1.924, 2.788, 10.955], [1.888, 4.136, 9.062], [0.003, 0.001, 12.964], [7.574, 1.245, 14.936], [1.896, 2.749, 14.918], [1.916, 4.169, 12.827], [7.667, 5.462, 8.983], [7.624, 6.734, 10.974], [1.886, 8.07, 11.124], [1.936, 9.464, 8.971], [7.651, 5.448, 12.935], [0.034, 6.761, 14.901], [1.92, 8.154, 14.934], [1.911, 9.51, 13.013], [3.942, 0.079, 8.992], [3.856, 1.401, 10.975], [5.762, 2.814, 10.99], [5.793, 4.05, 8.964], [3.835, 10.836, 12.911], [3.946, 1.241, 14.915], [5.786, 2.706, 14.915], [5.767, 4.059, 12.984], [3.854, 5.441, 8.962], [3.901, 6.752, 11.021], [5.793, 8.135, 10.965], [5.743, 9.461, 9.008], [3.869, 5.423, 12.991], [3.808, 6.761, 14.928], [5.762, 8.119, 14.939], [5.771, 9.478, 12.907], [-0.019, -0.04, 16.891], [7.674, 1.359, 18.789], [1.922, 2.693, 18.808], [1.92, 4.171, 17.008], [7.667, 0.04, 20.739], [7.676, 1.361, 22.687], [1.92, 2.699, 22.731], [1.926, 4.044, 20.765], [7.665, 5.463, 16.873], [7.663, 6.794, 18.81], [1.919, 8.119, 18.786], [1.915, 9.48, 16.875], [7.664, 5.413, 20.709], [0.017, 6.761, 22.677], [1.945, 8.146, 22.681], [1.926, 9.513, 20.727], [3.856, -0.061, 16.905], [3.848, 1.358, 18.784], [5.76, 2.724, 18.781], [5.767, 4.07, 16.846], [3.858, 0.049, 20.737], [3.848, 1.361, 22.694], [5.762, 2.726, 22.678], [5.756, 4.06, 20.729], [3.862, 5.456, 16.89], [3.861, 6.796, 18.821], [5.763, 8.157, 18.852], [5.764, 9.463, 16.921], [3.859, 5.438, 20.74], [3.826, 6.764, 22.677], [5.736, 8.179, 22.683], [5.758, 9.553, 20.733], [0.001, -0.002, 24.607], [7.683, 1.351, 26.534], [1.925, 2.69, 26.536], [1.924, 4.065, 24.64], [7.662, 0.029, 28.48], [7.656, 1.417, 30.383], [1.919, 2.714, 30.45], [1.927, 4.067, 28.48], [7.68, 5.407, 24.645], [7.678, 6.797, 26.544], [1.921, 8.142, 26.49], [1.924, 9.506, 24.587], [7.653, 5.418, 28.447], [-0.009, 6.719, 30.44], [1.941, 8.041, 30.312], [1.923, 9.508, 28.446], [3.842, 0.002, 24.621], [3.841, 1.349, 26.548], [5.758, 2.7, 26.533], [5.758, 4.065, 24.615], [3.863, 0.036, 28.5], [3.871, 1.405, 30.431], [5.765, 2.784, 30.416], [5.757, 4.069, 28.446], [3.843, 5.427, 24.613], [3.846, 6.8, 26.526], [5.762, 8.162, 26.545], [5.76, 9.527, 24.642], [3.872, 5.439, 28.441], [3.849, 6.738, 30.381], [5.736, 8.171, 30.411], [5.76, 9.535, 28.457]]}, "run_times": ["r²SCAN+rVV10 relaxation of a strained layer in VASP, 2 runs (32 atoms): 736 to 1,346 s each on 16 vCPUs (AMD EPYC, Intel Xeon).", "r²SCAN and HSE06 levels of a strained layer in VASP, 2 runs (32 atoms): 685 to 1,234 s each on 16 vCPUs (AMD EPYC, Intel Xeon).", "r²SCAN levels of a strained layer, without and with spin–orbit coupling, in VASP, 2 runs (32 atoms): 274 to 456 s each on 16 vCPUs (AMD EPYC, Intel Xeon).", "r²SCAN relaxation of the superlattice in VASP (128 atoms): 1,589 s on 60 vCPUs (AMD EPYC)."]}